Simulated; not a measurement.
{"formula": "Ge(SO4)2", "space_group": "C2/c", "property": "vacancy", "of": {"defect": "S vacancy", "charge": 0}, "method": {"name": "r²SCAN+rVV10 supercell, relaxed in a fixed cell", "program": "dft", "known_error": "In 25 pure metals the vacancy's energy was 0.3 eV from the measured one on average and up to 1.1 eV off, and five vacancies other than O's in compounds with a gap were 0.2 to 1.1 eV too low; no alloy or metallic compound was checked, and of magnetic compounds only two oxides, whose O vacancies were 0.3 and 0.9 eV too high."}, "notes": ["It is in a supercell of 88 atoms that repeats every 10.9 Å.", "In the compound the chemical potential of S is at most its element's, and wherever it is lower, the vacancy costs less by as much.", "Only the neutral defect was calculated, though in a crystal with a gap a charged one may cost less.", "The remaining notes are on the crystal's structure and ground state.", "The gap in r²SCAN+rVV10 is typically 20 to 30% too narrow, by our tests."], "caution": "Some of these results are doubtful; see the notes after them.", "values": {"formation_energy_with_its_atom_put_in_its_element_eV": 7.35, "the_same_with_no_atom_moved_eV": 12.87, "element_as": "orthorhombic S₈ (space group Fddd)", "change_of_net_moment_muB": 2.0}, "structure": {"cell": {"a": 12.419, "b": 6.694, "c": 8.568, "beta": 127.56}, "sites": [["Ge", "4e", 0, 0.0124, 0.25], ["S", "8f", 0.0892, 0.2385, 0.5446], ["O", "8f", 0.0532, 0.2194, 0.1474], ["O", "8f", 0.0869, 0.1871, 0.7147], ["O", "8f", 0.1536, 0.0632, 0.511], ["O", "8f", 0.1535, 0.4249, 0.5804]], "relaxed_in": "r²SCAN+rVV10", "starting_structure": "a calculated one from the Alexandria database"}, "ground_state": {"method": "r²SCAN+rVV10", "program": "dft", "energy_above_hull_meV_per_atom": 67, "magnetic_order": "none"}, "notes_on_the_results": {"notes": ["Those differ slightly, which adds to the error of any difference between the runs, and can by itself fail a check.", "Relaxing moves the nearest atoms: 4 O by between 0.29 Å inwards and 0.35 Å outwards. That counts only the distance from the site, and the whole move is up to 2.20 Å. The distances that shorten by 0.4 Å or more, to under 3.6 Å, are 1 O–O from 2.49 to 1.20 Å, 1 O–O from 2.49 to 1.45 Å, 2 Ge–O from 3.61 to 2.81 Å, 1 O–S from 3.82 to 2.99 Å, 1 O–O from 4.00 to 2.82 Å, 1 O–O from 4.26 to 2.91 Å and 4 more, which may include new bonds.", "The crystal's gap in r²SCAN+rVV10 is 4.80 eV, and the vacancy leaves 4.0 electrons in it, about 0.8 eV above the valence band, and 2.0 electrons in it, about 1.5 eV above the valence band. Its empty levels lie down to about 0.1 eV under the conduction band.", "A learned potential (PET-OMat) gave DFT its first guess. It also pushed the atoms around this vacancy to look for other minima, and the lowest that it reached in that way led DFT to the form that counts. Such a search can miss a still lower one. Ten further starting structures for DFT had a new bond or two between the vacancy's anions, or one anion moved into the empty site. Those gave no clearly lower form. Also relaxed: the same site from a starting structure with bonded anions, 0.41 eV higher (its largest move is O's 1.57 Å, its shortest new contact is O–O at 1.36 Å and its highest filled level lies about 1.1 eV above the valence band); the same site from a starting structure with bonded anions, 0.54 eV higher (its largest move is O's 2.08 Å, its shortest new contact is O–O at 1.31 Å and its highest filled level lies about 0.9 eV above the valence band); the same site from a starting structure with bonded anions, 0.63 eV higher (its largest move is O's 1.32 Å, its shortest new contact is O–O at 1.29 Å and its highest filled level lies about 1.0 eV above the valence band); the same site from a starting structure with bonded anions, 0.88 eV higher; the same site from a starting structure with bonded anions, 1.02 eV higher; the same site from a starting structure with an anion in the empty site, 1.05 eV higher; the same site from the undistorted crystal, 1.15 eV higher; the same site from a starting structure with an anion in the empty site, 1.23 eV higher; the same site from a starting structure with an anion in the empty site, 1.91 eV higher.", "The remaining notes are on the crystal's structure and ground state.", "The crystal lies 67 meV per atom above another structure of this formula, one from our own calculations in space group P-3, whose strongest bonds, judged by their lengths, form layers."]}, "run_times": {"this_property": ["The learned potential PET-OMat, relaxations of a supercell with a vacancy (87 atoms, 1 defect position): 3.4 min on 16 vCPUs (AMD EPYC).", "r²SCAN+rVV10 relaxation in a fixed cell, 17 runs (9 k-points): from 54 s (87 atoms, 11 steps) to 3.2 min (87 atoms, spin-polarised, 17 steps) on 16 vCPUs (AMD EPYC), summing to 33 min.", "r²SCAN+rVV10 single point, 26 runs: from 13 s (22 atoms, 64 k-points) to 1.7 min (87 atoms, 9 k-points, spin-polarised) on 16 vCPUs (AMD EPYC), summing to 21 min.", "r²SCAN+rVV10 single point (22 atoms, 36 k-points): 10 s on 4 vCPUs (AMD EPYC).", "r²SCAN+rVV10 single point (87 atoms, 9 k-points, spin-polarised): 1.7 min on 16 vCPUs (AMD EPYC).", "Together these used 16 vCPU-hours.", "Its runs, timed or not, include those on the perfect crystal, but not any shared ones behind its element's energy."]}}